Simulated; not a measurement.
{"formula": "SrAcCrO4", "space_group": "I4mm", "property": "refractive index and optical absorption", "method": {"name": "r²SCAN+U by independent particles, moved to HSE06's gap, without excitons, local fields, phonons or spin–orbit coupling", "program": "dft", "known_error": "We have no test on magnets, and in our tests on 54 other crystals with direct gaps over 1.2 eV, it missed the refractive index measured below the gap by 3% on average."}, "notes": ["In a magnet one shift for all transitions is crude, and those within an ion's own shell, which colour many such crystals, are missing.", "The onsets share the error of HSE06's gap. In our tests on 44 magnetic insulators of 3d metals, HSE06 missed the measured gap, mostly an edge of absorption, by 0.7 eV on average, and was usually too wide.", "The remaining notes are on the crystal's structure and ground state.", "In our tests on oxides, the gap in r²SCAN with a U missed measured ones by 0.5 eV on average, and was about as often too wide as too narrow.", "r²SCAN+U can choose the wrong magnetic order, or give one to a crystal that really has none."], "caution": "Some of these results are doubtful; see the notes after them.", "values": {"refractive_index_at_long_wavelengths": 2.05, "electronic_permittivity": 4.21, "refractive_index_at_589_nm": 2.1, "refractive_index_at_589_nm_by_polarisation": {"across c": 2.09, "along c": 2.12}, "birefringence_at_long_wavelengths": 0.027, "birefringence_at_589_nm": 0.029, "abbe_number": 34, "onset_of_direct_absorption_at_1_per_μm_eV": 4.46, "onset_above_band_gap_eV": 0.57, "onset_of_direct_absorption_at_10_per_μm_eV": 5.53, "direct_absorption_at_589_nm_per_μm": 0, "efficiency_of_an_ideal_solar_cell_0.5_μm_thick_by_direct_absorption_percent": 0.0}, "structure": {"cell": {"a": 3.908, "c": 12.706}, "sites": [["Sr", "2a", 0, 0, 0], ["Cr", "2a", 0, 0, 0.3661], ["Ac", "2a", 0, 0, 0.7189], ["O", "2a", 0, 0, 0.1982], ["O", "2a", 0, 0, 0.5247], ["O", "4b", 0, 0.5, 0.3591]], "relaxed_in": "r²SCAN+U (U = 1 eV on Cr)", "starting_structure": "a calculated one, made by putting other elements into a structure from the Materials Project or the Crystallography Open Database and relaxing it with the learned potential PET-OMat"}, "ground_state": {"method": "r²SCAN+U", "program": "dft", "energy_above_hull_meV_per_atom": 0, "magnetic_order": "antiferromagnetic"}, "notes_on_the_results": {"notes": ["Every transition is moved up by 1.13 eV, which makes the least direct gap 4.04 eV, as in HSE06. The band gap in HSE06 is 3.89 eV, and without phonons nothing is absorbed between the two.", "The transition across r²SCAN+U's least direct gap is forbidden or nearly so: its Kane energy 2|p|²/m is under 0.01 eV. The first transition at that point whose mean Kane energy is 1 eV or more lies 1.47 eV higher.", "Direct absorption that is under 1 per μm, but can still matter in a thick piece, begins at the least direct gap of 4.04 eV.", "Some polarisation reaches 1 per μm at 4.43 eV, and at 4.56 eV all of them do, a spread of 0.13 eV. By axis, it is first reached at 4.44 eV across c and 4.56 eV along c.", "Up to 11 eV, the mean ε₂, smoothed by 0.1 eV, has peaks of 0.74 at 5.0 eV, 3.0 at 5.7 eV, 6.2 at 8.5 eV and 5.2 at 10.1 eV.", "The order of its spins splits polarisations that the given structure makes alike, so the spread of the onsets is unsure, and the birefringence may owe something to that order."]}, "run_times": {"this_property": ["HSE06 single point with band energies (14 atoms, 36 k-points, bands at 5 k-points, spin-polarised): 36 s on 32 vCPUs (AMD EPYC).", "r²SCAN+U single point with independent-particle optics, 2 runs (14 atoms, 200 k-points, spin-polarised): 27 s (1 k-point for the optics, 67 empty bands) and 7.8 min (87 empty bands, k·p interpolation between the k-points) on 16 vCPUs (AMD EPYC).", "Together these used 2.5 vCPU-hours."]}}